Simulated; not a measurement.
{"formula": "Cd2Sn2AsP3", "space_group": "C2", "property": "point defect", "of": {"defect": "Cd vacancy"}, "method": {"name": "DD-RSH-CAM supercell at one k-point, with the atoms held where r²SCAN+rVV10 left them after a search in PBEsol, and corrected for its size", "program": "VASP 6.6.1, with our DFT code for the band gap and the permittivities, and pydefect 0.10.1 for the correction"}, "notes": ["Charges from +2 to −2 were calculated, in a supercell of 48 atoms whose images lie 11.1 Å apart. There, at one mean-value k-point, away from Γ, VASP relaxed 29 defect structures with PBEsol, and then, with r²SCAN+rVV10, the best at each charge that the defect held. A relaxation stops, often at its first step in the second functional, once it is predicted to gain under 4 meV more in the first or 8 meV in the second, and that gain is counted. One that runs out of steps may have up to 50 meV left. The size correction (after Kumagai and Oba) uses a static permittivity of 13.9 to 14.3 by axis.", "VASP then ran DD-RSH-CAM on four of the defect's structures and on the perfect cell, with the atoms held. Those are the states that were stable in r²SCAN or might become so, and the hybrid hasn't tested any other charge. The valence-band top is the perfect cell's highest level, moved by r²SCAN's step from its k-point to the true top, and the gap of 1.0 eV is DD-RSH-CAM's by our DFT code. These values leave out spin–orbit coupling, which narrows the ground state's gap by 0.02 eV. DD-RSH-CAM's share of exact exchange falls from 100% at short range to 9% at long range, which is the inverse of the crystal's electronic permittivity, and is half way between at 0.4 Å.", "At a charge of 0 or above, the vacancy's holes can bond the anions around it in many ways. So further starting structures brought those anions together, or moved one towards the empty site. The most promising new structures, if any, were also relaxed in r²SCAN+rVV10, and count where it finds them clearly lower. A still lower one isn't ruled out."], "caution": "Some of these results are doubtful; see the notes after them.", "structure": {"cell": {"a": 13.079, "b": 5.939, "c": 5.977, "beta": 116.97}, "sites": [["Cd", "4c", 0.1297, 0, 0.8697], ["Sn", "4c", 0.1256, 0.511, 0.3785], ["As", "2a", 0, 0.2561, 0], ["P", "2b", 0, 0.751, 0.5], ["P", "4c", 0.2505, 0.2596, 0.7409]], "relaxed_in": "r²SCAN+rVV10", "starting_structure": "a calculated one from the Open Quantum Materials Database"}, "values": {"host_band_gap_eV": 1.0, "stable_charges": [2, 1, 0, -2], "further_charges_may_be_stable": true, "transition_levels": [{"charges": "+2/+1", "above_valence_band_eV": 0.32, "below_conduction_band_eV": 0.68}, {"charges": "+1/0", "above_valence_band_eV": 0.4, "below_conduction_band_eV": 0.6}, {"charges": "0/-2", "above_valence_band_eV": 0.54, "below_conduction_band_eV": 0.46}]}, "ground_state": {"method": "r²SCAN+rVV10", "program": "our DFT code", "energy_above_hull_meV_per_atom": 2, "magnetic_order": "none"}, "notes_on_the_results": {"notes": ["As the Fermi level rises through the gap, the defect's charge goes from +2 to +1, then 0, then −2. (+2/+1) lies 0.32 eV above the valence-band top and 0.68 eV below the conduction-band bottom. (+1/0) lies 0.40 eV above the valence-band top and 0.60 eV below the conduction-band bottom. (0/−2) lies 0.54 eV above the valence-band top and 0.46 eV below the conduction-band bottom. It takes more than one electron at once (negative U), and there the charge −1 lies 0.45 eV higher by a hydrogen-like estimate.", "Counting from the valence-band top, the study from r²SCAN+rVV10's energies, in HSE06's gap of 1.0 eV, has (+2/0) at 0.26 eV; (0/−2) at 0.45 eV. That puts (+2/0) 0.70 eV and (0/−2) 0.51 eV below HSE06's conduction-band bottom. Not all of that study's levels are settled.", "At a charge of −2, its 3 nearest P (at first 2.56 Å away) move about 0.3 Å inwards, and its nearest As (at first 2.64 Å away) moves about 0.4 Å inwards. At a charge of 0, one As atom nearby moves 2.4 Å, into the empty site, and then has 3 P at 2.44 Å. At a charge of +1, with one unpaired electron and 45% of the atoms' spin on two Sn, one As atom nearby moves 2.5 Å, into the empty site, and then has 3 P at 2.42 to 2.45 Å. At a charge of +2, one P atom nearby moves 2.6 Å, into the empty site, and then has 2 P at 2.30 Å and 1 As at 2.41 Å.", "At a charge of 0 and +1 it has in effect become As on Cd's site beside a vacancy of As. At a charge of +2 it has in effect become P on Cd's site beside a vacancy of P. No barrier to that change was calculated, so a plain vacancy may persist, with other levels. Only the nearest neighbours are listed, so longer bonds may be left out.", "The study in r²SCAN has these doubts, which the hybrid hasn't tested. With the Fermi level at the valence-band top, Sn on Cd's site and a distant vacancy of Sn together cost 0.7 eV less, so there this vacancy may turn into such a pair.", "The charge +1 is stable by only 0.04 eV, which is within this method's error, so it may not be stable at all.", "The remaining notes are on the crystal's structure and ground state.", "At its size, the gap in r²SCAN+rVV10 is typically 20 to 40% too narrow, by our tests, and can be under half the real one."], "on_the_method": {"known_error": "This sort of defect wasn't checked systematically, but donors' levels deeper than 0.1 eV were 0.4 eV from measured ones on average, and anion vacancies' 0.2 eV."}}, "run_times": {"this_property": ["Our DFT code, r²SCAN DFPT permittivity and Born charges with their ground state (8 atoms, 200 k-points, further k-points of its own for the field's response): 2.1 min on 16 vCPUs (AMD EPYC).", "Our DFT code, RPA@r²SCAN dielectric matrix at one q-point with its ground state (8 atoms, 4 k-points, 863 empty bands, 150 eV screening cutoff): 13 s on 16 vCPUs (AMD EPYC).", "Our DFT code, DD-RSH-CAM single point (8 atoms, 75 k-points): 55 s on 16 vCPUs (AMD EPYC).", "Our DFT code, r²SCAN single point, 2 runs (8 atoms): 12 s (48 k-points) and 27 s (200 k-points) on 4 vCPUs.", "Our DFT code, r²SCAN single point with band energies, 2 runs (8 atoms, 128 k-points): 17 s (bands at 5 k-points) and 34 s (bands at 194 k-points) on 4 vCPUs (Intel Xeon 6975P-C).", "Our DFT code, HSE06 single point (8 atoms, 75 k-points): 68 s on 16 vCPUs (AMD EPYC).", "Our DFT code, r²SCAN single point with band energies (8 atoms, 5×5×5 k-mesh, bands at 4 k-points): 10 s on 4 vCPUs (Intel Xeon 6975P-C).", "Our DFT code, r²SCAN DFPT Γ-point phonons, permittivity and Born charges with their ground state (8 atoms, 200 k-points, further k-points of its own for the field's response): 20 min on 4 vCPUs (Intel Xeon Platinum 8259CL).", "pydefect, finite-size charge corrections, 23 runs: 2 to 4 s each on 4 vCPUs, summing to 76 s.", "Its runs, timed or not, include those on the perfect crystal, and the semilocal search for the defect's structures."]}}